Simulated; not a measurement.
{"formula": "Rb3K2IrO6", "space_group": "C2/m", "property": "band gap", "method": {"name": "HSE06, without phonons or spin–orbit coupling", "program": "dft", "known_error": "In our one test on a magnet of a 4d or 5d metal HSE06's gap was about 2 eV wider than the measured one, and in 44 magnetic insulators of 3d metals it missed by 0.7 eV on average."}, "notes": ["HSE06 with spin–orbit coupling isn't set up here for magnets.", "Spin–orbit coupling, which is left out, may change this gap.", "An atomic sphere holds only a third to three quarters of a 4d or 5d ion's spin.", "The remaining notes are on the crystal's structure and ground state.", "Without a U, r²SCAN can turn an insulating oxide or halide with moments into a metal.", "The magnetic orders were compared without spin–orbit coupling, which is strong on Ir, and can change which is lowest.", "r²SCAN can give a metal moments that are too large, or that the real one lacks, and can choose the wrong order."], "caution": "Some of these results are doubtful; see the notes after them.", "structure": {"cell": {"a": 6.421, "b": 10.982, "c": 6.429, "beta": 109.86}, "sites": [["Rb", "2a", 0, 0, 0], ["Rb", "4g", 0, 0.3278, 0], ["K", "4h", 0, 0.166, 0.5], ["Ir", "2d", 0, 0.5, 0.5], ["O", "4i", 0.3178, 0, 0.6859], ["O", "8j", 0.1853, 0.3764, 0.6827]], "relaxed_in": "r²SCAN", "starting_structure": "a calculated one from the Alexandria database"}, "values": {"band_gap_eV": 1.03, "gap_type": "direct", "valence_top_at": "Γ", "conduction_bottom_at": "Γ", "least_direct_gap_eV": 1.03, "band_gap_with_spin_orbit_eV": null, "sizes_of_the_largest_moments_within_atomic_spheres_μB": {"Ir": 0.81, "O": 0.26}}, "ground_state": {"method": "r²SCAN", "program": "dft", "energy_above_hull_meV_per_atom": 0, "band_gap_eV": 0.0, "band_gap_with_spin_orbit_eV": 0.0, "magnetic_order": "ferromagnetic"}, "notes_on_the_results": {"notes": ["Both edges belong to the majority spin.", "HSE06 can hold up moments and open a false gap in a compound of a 4d or 5d metal that is really a metal, as many ruthenates and molybdates are.", "The structure was relaxed as a metal's, since r²SCAN leaves it no gap.", "The remaining notes are on the crystal's structure and ground state.", "Spin–orbit coupling takes the ground state's density of states at the Fermi level from 0.59 to 0.39 per eV per atom. So large a change may come from a sharp peak, and is then unreliable."]}, "run_times": {"this_property": ["HSE06 single point with band energies, 2 runs (12 atoms, 84 k-points, spin-polarised): 44 s (bands at 5 k-points) and 71 s (bands at 14 k-points) on 16 vCPUs."]}}